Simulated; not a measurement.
{"formula": "ZrTiZn4", "space_group": "F-43m", "property": "magnetic ground state among collinear orders", "method": {"name": "r²SCAN", "program": "dft", "known_error": "On metals with no moment on V to Ni or in an f shell in our tests, it told rightly whether a magnet has a net moment or is an antiferromagnet in 4 of 7, gave moments to 7 of 18 that have no magnetic order, and made weak magnets' moments several times too large. Its competing phases and elements may have used any of our builds. Put on one zero, their energies agreed within 0.13 meV per atom in nine of ten, but about one magnetic run in fifty ended in another state."}, "notes": ["The moments are spins alone, and a site's is that within a sphere whose radius is about 0.4 of its atom's shortest bond.", "The polarisation is averaged over about 0.1 eV.", "r²SCAN can give a metal moments that are too large, or that the real one lacks, and can choose the wrong order."], "caution": "Some of these results are doubtful; see the notes after them.", "values": {"magnetic_order": "ferromagnetic", "kind_of_order_is_decided_in_this_method": true, "net_moment_μB_per_formula_unit": 2.52, "magnetisation_T": 0.31, "site_moments_μB": {"Zr": 0.49, "Ti": 1.36}, "spin_polarisation_at_fermi_level_percent": 21, "list_of_orders": [{"order": "parallel spins", "energy_meV_per_magnetic_atom": 0}, {"order": "spins opposed in 1/4 of the Ti–Zr pairs at 3.13 Å, none of the Zr–Zr pairs at 5.11 Å and half of the Ti–Ti pairs at 5.11 Å (0.2 μB on Zr)", "energy_meV_per_magnetic_atom": 49}, {"order": "spins opposed in 1/4 of the Ti–Zr pairs at 3.13 Å, half of the Zr–Zr pairs at 5.11 Å and half of the Ti–Ti pairs at 5.11 Å (0.3 μB on Zr)", "energy_meV_per_magnetic_atom": 55}]}, "structure": {"cell": {"a": 7.221}, "sites": [["Zr", "4a", 0, 0, 0], ["Ti", "4c", 0.25, 0.25, 0.25], ["Zn", "16e", 0.6249, 0.6249, 0.6249]], "relaxed_in": "r²SCAN", "starting_structure": "a calculated one from the Alexandria database"}, "ground_state": {"method": "r²SCAN", "program": "dft", "energy_above_hull_meV_per_atom": 0}, "notes_on_the_results": {"notes": ["By their coarse meshes of k-points, the list's energies can be several meV off.", "This is the lowest state found from nine collinear starts. The list's distances and energies, per Ti, are from rougher runs with fewer k-points, on the structure relaxed from parallel spins. With the two compared states relaxed and with the full k-points, the best other state (spins opposed in 1/4 of the Ti–Zr pairs at 3.13 Å, half of Zr–Zr at 5.11 Å and half of Ti–Ti at 5.11 Å) lies 48 meV per Ti higher. The list leaves out further states, from +81 up."]}}